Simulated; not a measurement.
{"formula": "CsPbCl3", "space_group": "Pm-3m", "property": "relaxed structure and ground state", "method": {"name": "MS2", "program": "VASP 6.6.1", "in_general": "The crystal is relaxed with density functional theory in VASP, a plane-wave PAW code, using MS2, a meta-GGA functional, with spin. DFT starts from a learned potential's guess (PET-MAD or PET-OMat) where that lies near the starting structure, and from the starting structure too where the guess goes far. A few collinear magnetic orders are tried wherever a moment survives, and the relaxation keeps the starting symmetry unless such an order lowers it. All this is at 0 K, for perfectly ordered crystals, without zero-point energy, spin–orbit coupling, a Hubbard U or long-range dispersion forces. VASP gives the energies, forces and stresses, and our own optimiser moves the atoms and the cell, with the stress corrected for the finite cutoff. In our tests, runs on one structure settled in states up to 0.17 eV per atom apart, and volumes were up to 8% too small.", "caveats": ["Spin–orbit coupling, which is left out, may narrow this gap. In our tests on 186 insulators with lead, pooled over methods from PBE and r²SCAN to hybrids and G₀W₀, it took 0.3 eV off the gap in the median, and up to 1.4."]}, "values": {"volume_Å3_per_atom": 36.24, "density_g_per_cm3": 4.09, "formation_energy_eV_per_atom": -1.596, "band_gap_eV": 2.22, "least_direct_gap_eV": 2.22, "magnetic_order": "none"}, "structure": {"cell": {"a": 5.659}, "sites": [["Cs", "1a", 0, 0, 0], ["Pb", "1b", 0.5, 0.5, 0.5], ["Cl", "3c", 0, 0.5, 0.5]], "relaxed_in": "MS2", "starting_structure": "a calculated one from the Materials Project", "before_relaxation": {"space_group": "Pm-3m", "cell": {"a": 5.68}, "sites": [["Cs", "1a", 0, 0, 0], ["Pb", "1b", 0.5, 0.5, 0.5], ["Cl", "3c", 0, 0.5, 0.5]]}}, "notes_on_the_results": {"notes": ["Relaxed CsPbCl₃: space group Pm-3m, 5 atoms in the primitive cell, 36.24 Å³ per atom, 4.09 g/cm³", "Neighbours: Cs has 12 Cl at 4.00 Å [CsCl₁₂ cuboctahedron]. Pb has 6 Cl at 2.83 Å [PbCl₆ octahedron]. Cl has 2 Pb at 2.83 Å (180° apart) and 4 Cs at 4.00 Å.", "Formation energy: −1.596 eV per atom, from bcc Cs (space group Im-3m), fcc Pb (space group Fm-3m) and Cl₂ molecules.", "Magnetism: no moments survive from a start with parallel spins.", "Band gap (MS2): 2.22 eV, direct, at R. Spin–orbit coupling, which is left out, may narrow this gap. In our tests on 186 insulators with lead, pooled over methods from PBE and r²SCAN to hybrids and G₀W₀, it took 0.3 eV off the gap in the median, and up to 1.4."]}, "run_times": {"this_calculation": ["VASP, MS2 single point (5 atoms, 32 k-points, spin-polarised, light settings): 49 s on 4 vCPUs (AMD EPYC).", "The learned potential PET-OMat, finite-difference Hessian to precondition DFT's relaxation, 2 runs (5 atoms): 8 to 10 s each on 4 vCPUs (AMD EPYC).", "VASP, MS2 relaxation, 2 runs (5 atoms, 3 steps): 91 s (32 k-points) and 2.2 min (108 k-points) on 4 vCPUs (AMD EPYC).", "VASP, MS2 single point with band energies (5 atoms, 54 k-points, bands at 31 k-points): 2.0 min on 4 vCPUs (AMD EPYC).", "Together these used 28 vCPU-minutes."]}}